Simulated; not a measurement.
{"formula": "MnAuInTe3", "space_group": "Pnma", "property": "band gap", "method": {"name": "HSE06, without phonons or spin–orbit coupling", "program": "dft", "known_error": "In our tests HSE06 left no gap in two magnets that are measured to have one of about 1 eV or more."}, "notes": ["The calculation keeps the crystal's symmetry, so it could miss a gap that needs orbitals or charges to order, or atoms to pair.", "The remaining notes are on the crystal's structure and ground state.", "r²SCAN+rVV10 can give a metal moments that are too large, or that the real one lacks, and can choose the wrong order."], "caution": "The crystal's structure or ground state is in some doubt; see the notes after the results.", "structure": {"cell": {"a": 9.784, "b": 4.055, "c": 16.338}, "sites": [["Mn", "4c", 0.1743, 0.25, 0.0419], ["Au", "4c", 0.2693, 0.25, 0.3281], ["In", "4c", 0.4177, 0.25, 0.7864], ["Te", "4c", 0.1692, 0.25, 0.478], ["Te", "4c", 0.3686, 0.25, 0.1791], ["Te", "4c", 0.4845, 0.25, 0.6077]], "relaxed_in": "r²SCAN+rVV10", "starting_structure": "a calculated one from the Open Quantum Materials Database"}, "values": {"band_gap_eV": 0.0}, "ground_state": {"method": "r²SCAN+rVV10", "program": "dft", "energy_above_hull_meV_per_atom": 65, "band_gap_eV": 0.0, "band_gap_with_spin_orbit_eV": 0.0, "magnetic_order": "ferromagnetic", "kind_of_order_is_decided_in_this_method": false}, "notes_on_the_results": {"notes": ["Neither spin has a gap at the Fermi level in HSE06.", "The remaining notes are on the crystal's structure and ground state.", "The magnetic order is undecided, since the lowest states are too close to rank with confidence."]}, "run_times": {"this_property": ["HSE06 single point with band energies, 2 runs (24 atoms, 24 k-points, bands at 6 k-points, spin-polarised): 2.1 to 2.6 min each on 32 vCPUs (Intel Xeon).", "PBEsol+U single point, 2 runs (24 atoms, 6 k-points, spin-polarised): 16 to 17 s each on 4 vCPUs (AMD EPYC).", "PBEsol+U search for the lowest filling of the orbitals (24 atoms, 6 k-points, spin-polarised, light settings): 83 s on 4 vCPUs (Intel Xeon).", "Together these used 2.6 vCPU-hours."]}}